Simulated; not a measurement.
{"formula": "Mo(PO4)2", "space_group": "P-3m1", "property": "band gap", "method": {"name": "HSE06, without phonons or spin–orbit coupling, but for the values that name the coupling", "program": "dft", "known_error": "In our tests on 25 oxides of early transition metals to which it gave 2 to 4 eV, HSE06 missed the measured gap, mostly an edge of absorption, by 0.4 eV on average, and was usually too wide."}, "notes": ["HSE06's band edges were sought on its k-mesh, at points where the ground state's bands lie at or near their edges, and where its own levels pointed to a narrower gap. So a place that symmetry doesn't fix is usually taken from those bands, and is only rough.", "Coordinates of k are in the reciprocal axes of the conventional cell."], "structure": {"cell": {"a": 5.134, "c": 5.647}, "sites": [["Mo", "1a", 0, 0, 0], ["P", "2d", "1/3", "2/3", 0.3072], ["O", "2d", "1/3", "2/3", 0.566], ["O", "6i", 0.1736, 0.8264, 0.1912]], "relaxed_in": "r²SCAN+rVV10", "starting_structure": "a calculated one from the Alexandria database"}, "values": {"band_gap_eV": 2.23, "gap_type": "indirect, but nearly direct", "valence_top_at": "near k = (0, 0.07, 0.13)", "conduction_bottom_at": "Γ", "least_direct_gap_eV": 2.24, "least_direct_gap_at": "Γ", "band_gap_with_spin_orbit_eV": 2.21}, "ground_state": {"method": "r²SCAN+rVV10", "program": "dft", "energy_above_hull_meV_per_atom": 85, "band_gap_eV": 1.39, "magnetic_order": "none"}, "notes_on_the_results": {"notes": ["At their nearest, the two edges' k-points lie 0.18 Å⁻¹ apart.", "The gap with spin–orbit coupling is HSE06's, less the 0.02 eV that the coupling takes from the gap in r²SCAN on this structure.", "The remaining notes are on the crystal's structure and ground state.", "The crystal lies 85 meV per atom above another structure of this formula, one from the Materials Project in space group P2_12_12."]}, "run_times": {"this_property": ["HSE06 single point with band energies (11 atoms, 135 k-points, bands at 7 k-points): 62 s on 16 vCPUs (Intel Xeon).", "r²SCAN single point, 2 runs (11 atoms): 8 s (100 k-points) and 13 s (448 k-points) on 4 vCPUs (Intel Xeon).", "r²SCAN single point with band energies, 2 runs (11 atoms, 100 k-points): 9 s (bands at 25 k-points) and 14 s (bands at 75 k-points) on 4 vCPUs (Intel Xeon).", "r²SCAN+SOC single point with band energies (11 atoms, 100 k-points, with a search for the band edges over many further k-points): 5 s on 16 vCPUs (AMD EPYC).", "Together these used 21 vCPU-minutes.", "Of these, the runs added for a study of the band edges with spin–orbit coupling (methods run: r²SCAN, r²SCAN+SOC) used 4.3 vCPU-minutes.", "A calculation may also rest on runs that weren't added for it."]}}